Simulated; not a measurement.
{"title": "H* + H* → H₂(g), at two bonded surface atoms (In–H and N–H) on GaN(10-10)", "sort": "recombinative desorption", "process": "epitaxy on GaN from the vapour, or its doping, pretreatment or contamination", "equation": "H* + H* → H₂(g)", "surface": "GaN(10-10): the unreconstructed m-plane. It is clean but for the reacting site. The site is two bonded surface atoms (In and N), which each bear H. In the equation, * marks a group on the surface.", "series": [{"series": "recombinative desorption, as the site's atoms change (reaction: H* + H* → H₂(g); crystal: GaN; face: (10-10); cover of the other sites: none; site: two bonded surface atoms)", "what_changes": "the site's atoms", "here": "at two bonded surface atoms (In–H and N–H)"}, {"series": "recombinative desorption, as the reaction changes (crystal: GaN; face: (10-10); cover of the other sites: none; site: two bonded surface atoms; site's atoms: In and N)", "what_changes": "the reaction", "here": "H* + H* → H₂(g), at two bonded surface atoms (In–H and N–H)"}], "method": {"slab": "The slab has 6 atomic layers, and was built at the bulk's r²SCAN+rVV10 lattice constants. Its lowest two layers are held, as is the underside's ending of H. The top's reconstruction and cover were chosen, and weren't tested against others. For this record DFT relaxed all but the 48 held atoms of the slab's 114 (Ga₄₇InN₄₈H₁₈), in a periodic cell of 12.71 by 10.35 Å at 90° (1.32 nm²) that is 22.5 Å high.", "dft": "Plane-wave PAW DFT in our DFT code, with a cutoff of 510 eV (around which the plane waves fade out), a 2×2 mesh of k-points shifted from Γ by 0.5 and 0.5 of a step, Gaussian smearing of 0.02 eV and a dipole correction. Each gas is one molecule in a box, at the same cutoff. Structures were converged on r²SCAN+rVV10's own forces, to 0.03 eV/Å unless a doubt says otherwise, by our optimiser, in which a learned potential only chooses the next point. Each energy is then a single point with a search for lower electronic states, magnetic ones included. The values in HSE06-D3(BJ), rev-vdW-DF2, RPBE and ωB97M-V are such single points on r²SCAN+rVV10's structures, and not those methods' own minima or saddles. RPBE has no dispersion term, so can put a state that dispersion binds, as it does a large adsorbed molecule, far too high.", "search": "Paths were searched with the potential PET-MAD (PET-MAD-S 1.6, learned from r²SCAN without spin), with D3(BJ) added. From 1 choice of reacting atoms it relaxed 240 poses with the bonds half made, tried to climb from 1 of them to saddles, and drove the bonds from 78 other starts, and found 0 paths. A path, or another reaction altogether, may exist.", "zero_point_terms": "They are harmonic, from the vibrations of 8 atoms at and around the reacting bonds, with all the others held. Each is for r²SCAN+rVV10's own states, and needn't suit a method whose value is between others."}, "known_errors": ["This sort of step missed our check against measurements. Against 6 measured barriers to the desorption of H₂ from Si, Ge and diamond, and of HCl and HBr from Ge, with zero-point terms added and the lowest of our mechanisms for each, r²SCAN+rVV10 was off by 0.33 eV on average (15% of their mean size), and too high in 4. On the same structures the error was 0.34 eV (15%) in HSE06-D3(BJ), 0.43 eV (19%) in rev-vdW-DF2, 0.49 eV (21%) in RPBE. Of 8 differences over 0.3 eV between those cases, r²SCAN+rVV10 had the right sign in 8, and was off by 0.63 eV (39%) on average. Most of the references rest on desorption peaks with an assumed prefactor, and are uncertain by about 15%. The largest misses, on diamond, are each for one mechanism. ", "In 94 random steps of this kind, a second search with two to four times the tries found a path more than 0.1 eV lower, or one with no barrier, in 6, where barriers averaged 1.0 eV. Six slower ones hadn't ended, and neither search can find a mechanism that wasn't among its routes.", "On our structures, mostly of non-metals, VASP's single points repeated 133 of r²SCAN+rVV10's barriers to 0.008 eV on average (1% of their mean size), and 159 reaction energies to 0.012 eV (1%). A finer k-mesh moved such values by under 0.01 eV on average (under 1%), and by 0.17 eV at most.", "Energies are electronic ones, extrapolated to no smearing, with no zero-point, thermal or entropy terms and no spin–orbit coupling. They hold for this slab and coverage, and the slab's size wasn't varied for this case."], "reacting_bonds": {"where_the_product's_search_began": "the two groups join and leave", "bonds_to_form": ["H113–H114"], "bonds_to_break": ["In2–H113", "N6–H114"]}, "outcome": "No path for this step was found, so the barrier is unknown. One search ended thus: “The search with the potential found no path.” The product is the lowest that a separate search with the potential found, relaxed by DFT.", "values": [{"quantity": "barrier", "definition": "No path was found.", "eV": null}, {"quantity": "reaction energy", "definition": "The energy of the products apart less that of the surface before the step. It's negative where the step releases energy. The surface after is the lowest of 2 relaxed forms.", "eV": {"r²SCAN+rVV10": 2.27, "HSE06-D3(BJ)": 2.4, "rev-vdW-DF2": 2.05, "RPBE": 1.89, "ωB97M-V": 2.47}, "agreement": "The slab's 4 methods with dispersion agree on the sign, and span 0.42 eV, or 19% of r²SCAN+rVV10's value. RPBE, without dispersion, has the same sign as r²SCAN+rVV10.", "zero_point_term_to_add_eV": {"r²SCAN+rVV10": -0.21}}], "states": {"about": "All of these are r²SCAN+rVV10's, unless a key names another method. An atom's number is its place in the cell, and a bonded neighbour is any atom within about 1.3 times the sum of the covalent radii, which at a saddle can be a mere contact. Energies count from the surface before the step, with any arriving gas far away. Stiff vibrations are the harmonic ones above 1300 cm⁻¹, of the atoms around the reacting bonds alone. A slab's gap and edges are those of the whole thin slab at its k-points, surface states and underside included, so they aren't the material's own. Those points omit Γ, so they can overstate even the slab's gap, and serve only to compare states. Where a molecule has no bound empty level, its LUMO is a state of its box. The dipole is the whole cell's, and is positive where its positive end is on top.", "in_order": [{"state": "the surface before the step", "is": "a minimum", "energy_eV": 0.0, "lengths_Å": {"H113–H114": 3.14, "In2–H113": 1.71, "N6–H114": 1.02}, "stiff_vibrations_per_cm": [1840, 3449], "bonded_neighbours_Å": {"In2": "H113 1.71, N23 2.17, N22 2.17, N6 2.19", "N6": "H114 1.02, Ga26 1.93, Ga27 1.93, In2 2.19", "H113": "In2 1.71", "H114": "N6 1.02"}, "bader_charges_e": {"In2": 1.46, "N6": -1.47, "H113": -0.32, "H114": 0.35}, "gap_eV": {"r²SCAN+rVV10": 2.71, "HSE06-D3(BJ)": 3.53}, "band_edges_from_the_vacuum_eV": {"r²SCAN+rVV10": {"highest_filled": -5.85, "lowest_empty": -3.14}, "HSE06-D3(BJ)": {"highest_filled": -6.26, "lowest_empty": -2.73}}, "dipole_e_Å": 0.19}, {"state": "the surface after the step", "is": "a minimum", "bonded_neighbours_Å": {"In2": "N6 2.03, N22 2.11, N23 2.11", "N6": "Ga26 1.89, Ga27 1.89, In2 2.03"}, "bader_charges_e": {"In2": 1.48, "N6": -1.52}, "gap_eV": {"r²SCAN+rVV10": 2.19, "HSE06-D3(BJ)": 2.96}, "band_edges_from_the_vacuum_eV": {"r²SCAN+rVV10": {"highest_filled": -5.82, "lowest_empty": -3.63}, "HSE06-D3(BJ)": {"highest_filled": -6.2, "lowest_empty": -3.24}}, "dipole_e_Å": 0.23}, {"state": "the leaving gas", "is": "a molecule of H₂", "lengths_Å": {"H113–H114": 0.74}, "stiff_vibrations_per_cm": [4432], "bonded_neighbours_Å": {"H113": "H114 0.74", "H114": "H113 0.74"}, "bader_charges_e": {"H113": 0.0, "H114": 0.0}, "homo_lumo_gap_eV": {"r²SCAN+rVV10": 10.91, "HSE06-D3(BJ)": 11.49}}]}, "structures": {"about": "Positions in Å of the reacting groups and the atoms that hold them, with the vacuum along +z. The slab is periodic in its plane, so two bonded atoms may be printed a cell apart. The minima and saddles are r²SCAN+rVV10's.", "the surface before the step": "In2 4.77 2.45 14.31; N6 4.77 4.61 13.93; N22 3.14 1.91 12.99; N23 6.40 1.91 12.99; Ga26 3.14 5.14 13.03; Ga27 6.39 5.14 13.03; H113 4.77 2.10 15.99; H114 4.77 5.02 14.86", "the surface after the step": "In2 4.77 2.69 13.95; N6 4.77 4.72 14.01; N22 3.09 1.87 12.98; N23 6.44 1.87 12.98; Ga26 3.17 5.16 13.10; Ga27 6.36 5.16 13.10"}, "run_times": ["relaxations with the learned potential PET-MAD and D3(BJ) (114 atoms): 49 s on 8 vCPUs (AMD EPYC).", "search for the step's paths with the learned potential PET-MAD and D3(BJ), 2 runs (114 atoms): 3,669 to 9,226 s each on 16 vCPUs (AMD EPYC).", "search for the lowest product with the learned potential PET-MAD and D3(BJ) (114 atoms): 93 s on 16 vCPUs (AMD EPYC).", "r²SCAN+rVV10 relaxation in our DFT code, with the learned potential PET-MAD choosing the steps, 3 runs (112 to 114 atoms): 55 to 158 s each on 16 vCPUs (AMD EPYC, Intel Xeon).", "r²SCAN+rVV10 single point in our DFT code, with a search for lower electronic states, 3 runs (112 to 114 atoms): 143 to 211 s each on 16 vCPUs (AMD EPYC).", "r²SCAN+rVV10 relaxation of a molecule in our DFT code, with the learned potential PET-MAD choosing the steps (2 atoms): 12 s on 8 vCPUs (AMD EPYC).", "r²SCAN+rVV10 single point of a molecule in our DFT code, with a search for lower electronic states (2 atoms): 20 s on 8 vCPUs (AMD EPYC).", "rev-vdW-DF2 single point of a molecule in our DFT code, with a search for lower electronic states (2 atoms): 7 s on 8 vCPUs (AMD EPYC).", "RPBE single point of a molecule in our DFT code, with a search for lower electronic states (2 atoms): 23 s on 8 vCPUs (Intel Xeon).", "HSE06-D3(BJ) single point of a molecule in our DFT code, with a search for lower electronic states (2 atoms): 7 s on 8 vCPUs (AMD EPYC).", "ωB97M-V single point of a molecule in our DFT code, with a search for lower electronic states (2 atoms): 72 s on 8 vCPUs (Intel Xeon).", "rev-vdW-DF2 single point in our DFT code, with a search for lower electronic states, 2 runs (112 to 114 atoms): 78 to 142 s each on 16 vCPUs (AMD EPYC, Intel Xeon).", "RPBE single point in our DFT code, with a search for lower electronic states, 2 runs (112 to 114 atoms): 80 to 201 s each on 16 vCPUs (AMD EPYC, Intel Xeon).", "HSE06-D3(BJ) single point in our DFT code, with a search for lower electronic states, 2 runs (112 to 114 atoms): 24 to 26 s each on one H100.", "ωB97M-V single point in our DFT code, with a search for lower electronic states, 2 runs (112 to 114 atoms): 58 to 61 s each on one H100.", "r²SCAN+rVV10 force constants by finite differences in our DFT code, 2 runs (112 to 114 atoms): 669 to 1,151 s each on 16 vCPUs (AMD EPYC, Intel Xeon).", "r²SCAN+rVV10 force constants by finite differences in our DFT code (2 atoms): 69 s on 8 vCPUs (Intel Xeon)."]}